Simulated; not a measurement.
{"formula": "ZnGeAs2", "space_group": "I-42d", "property": "the elastic constants, and the bulk, shear and Young's moduli, in a hybrid", "method": {"name": "small strains in a hybrid, starting from the crystal as relaxed in r²SCAN0", "program": "dft", "run_in": "r²SCAN0", "as_run": ["The DFT code strained the relaxed crystal in r²SCAN0. Its stresses are corrected for a coarse k-mesh by runs of r²SCAN."], "in_general": "The crystal is strained slightly along each independent direction, in the hybrid that relaxed it and its own magnetic order. Each cell's atoms are relaxed on a coarse k-mesh, and r²SCAN's change of stress on a fine one corrects for that, except in a magnetic or correlated insulator, or where a strain nearly closes r²SCAN's gap. The moduli are Hill's means at 0 K. The DFT code relaxes the crystal and each strained cell's atoms, and gives the stresses. Our own scripts combine them and fit the constants."}, "notes": ["The DFT code strained the relaxed crystal in r²SCAN0. Its stresses are corrected for a coarse k-mesh by runs of r²SCAN."], "structure": {"cell": {"a": 5.652, "c": 11.142}, "sites": [["Zn", "4a", 0, 0, 0], ["Ge", "4b", 0, 0, 0.5], ["As", "8d", 0.2542, 0.25, 0.125]], "relaxed_in": "r²SCAN0", "starting_structure": "a measured one from the Crystallography Open Database"}, "values": {"bulk_modulus_in_GPa": 75, "shear_modulus_in_GPa": 47, "Young's_modulus_in_GPa": 118}, "notes_on_the_results": {"notes": ["Elastic constants in GPa (atoms relaxed under strains of about 1%, x along a and y in the plane of a and b): C₁₁ = 119, C₁₂ = 52.7, C₁₃ = 54.2, C₃₃ = 119, C₄₄ = 61.4, C₆₆ = 59.7.", "A polycrystal, by Hill's mean: bulk modulus 75.5 GPa, shear modulus 47.4 GPa, Young's modulus 118 GPa, Poisson's ratio 0.24.", "Held at the hybrid's lattice and not its own, and with its atoms relaxed, r²SCAN gives a bulk modulus of 73.9 GPa and a shear modulus of 44.6 GPa."]}, "run_times": {"this_calculation": ["r²SCAN relaxation in a fixed cell for the elastic constants, 5 runs (8 atoms, 288 k-points): from 13 s (3 steps) to 43 s (5 steps) on 16 vCPUs (AMD EPYC), summing to 2.3 min.", "r²SCAN0 relaxation in a fixed cell for the elastic constants, 4 runs (8 atoms, 75 k-points, 2 steps): 2.2 to 2.7 min each on 16 vCPUs, summing to 9.9 min.", "r²SCAN single point for the elastic constants, 8 runs (8 atoms): from 7 s (75 k-points) to 26 s (288 k-points) on 4 vCPUs (AMD EPYC), summing to 2.0 min.", "Together these used 3.4 vCPU-hours."]}}